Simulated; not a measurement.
{"formula": "GdY7O12", "space_group": "I2_12_12_1", "property": "lattice thermal conductivity", "of": {"temperature_K": 300}, "method": {"name": "the phonons' Boltzmann equation with three-phonon, four-phonon and isotope scattering but none by spins, and wave-like tunnelling between branches, on forces from r²SCAN", "program": "The DFT code, phono3py 4.13 and FourPhonon 1.3, with our own scripts for the force constants", "known_error": "In our test of r²SCAN near 300 K on 44 crystals that are bonded in three dimensions, it lay typically 13% above single crystals' measured values and 50% above polycrystals', and one in ten was off by a factor of 2. None of those was a metal or a magnet, or held hydrogen."}, "notes": ["Gd and Y are ordered here on sites with like surroundings, over which a real sample may mix them at random. The conductivity is the ordered model's. Scattering by disorder is left out, so the disordered alloy's may be several times lower, above all where it mixes unlike masses.", "The conductivity is a mean over directions, for the perfect lattice as it is at 0 K, whether or not that survives to this temperature.", "The force constants were fitted to the forces in 70 randomly displaced supercells, with Born charges found by perturbation theory with PBEsol, on the crystal as relaxed in that.", "The forces are those of the ferromagnetic state that was calculated, at 0 K. Heat that the spins carry is left out, and so is their scattering of phonons. That scattering would lower the lattice's part, above all where the spins are disordered. In our test at 300 K, MnF₂, MnO and MnTe, and NiO and Fe₂O₃ with a U, came out at 0.7 to 1.4 times their measured conductivities, but Cr₂O₃ at 3.4 times.", "The strongest bonds set the cubic forces' share, which says little of a loosely held atom.", "The carriers' medians are weighted by the heat that each mode carries, and that of the free path needn't be the product of the other two. These medians follow whichever modes still carry the heat, so more scattering can raise them.", "Branches are counted from the lowest at each wavevector.", "The phonons' mesh has 250 wavevectors, and a listed mode's share of the heat is that of all its equivalent wavevectors together. The modes nearest Γ also stand for the longer waves that the mesh misses, so their shares, and those of the lowest frequencies, depend on the mesh.", "Tunnelling between branches is in the conductivity, and is left out of the shares of the heat and of the medians.", "The grains' walls are taken to scatter every phonon.", "An element's sites are numbered in the order in which the structure lists them.", "The heat capacity and the diffusivity too are the vibrations' alone.", "Wavevectors q are in the reciprocal axes of the conventional cell.", "The remaining notes are on the crystal's structure and ground state.", "The gap in r²SCAN is typically 20 to 30% too narrow, by our tests.", "r²SCAN can choose the wrong magnetic order, or give one to a crystal that really has none."], "caution": "The crystal's structure or ground state is in some doubt; see the notes after the results.", "values": {"conductivity_W_per_m_K": 11, "conductivity_by_axis_W_per_m_K": {"a": 11, "b": 10, "c": 11}, "isotopically_pure_conductivity_W_per_m_K": 11, "conductivity_in_100_nm_grains_W_per_m_K": 5.0, "frequency_below_which_heat_is_carried_in_100_nm_grains_cm-1": {"50%": 72, "90%": 178}, "percent_of_heat_by_the_lowest_three_branches_in_100_nm_grains": 62, "lattice_thermal_diffusivity_mm2_per_s": 4.7, "isochoric_heat_capacity_MJ_per_m3_K": 2.24, "heat_carriers": {"median_free_path_nm": 140, "median_speed_km_per_s": 3.3, "median_lifetime_ps": 36, "percent_of_heat_capacity_that_carries_half_the_heat": 0.44}, "frequency_below_which_heat_is_carried_cm-1": {"50%": 52, "90%": 117}, "percent_of_heat_by_frequency_cm-1": {"0 to 40": 28, "40 to 60": 32, "60 to 80": 16, "80 to 100": 11, "100 to 120": 4, "120 to 140": 2, "140 to 160": 2, "160 to 180": 1, "over 180": 4}, "percent_of_heat_by_branch": {"1": 29, "2": 24, "3": 29, "4": 2, "5": 2, "6": 1, "7 to 120": 13}, "modes_that_carry_the_most_heat": [{"branch": 3, "at": "q = (0, 1/5, 0)", "equivalent_wavevectors": 2, "frequency_cm-1": 40, "speed_km_per_s": 6.3, "lifetime_ps": 90, "percent_of_heat": 3.7}, {"branch": 3, "at": "q = (1/5, 0, 0)", "equivalent_wavevectors": 2, "frequency_cm-1": 40, "speed_km_per_s": 6.3, "lifetime_ps": 90, "percent_of_heat": 3.7}, {"branch": 3, "at": "q = (0, 0, 1/5)", "equivalent_wavevectors": 2, "frequency_cm-1": 40, "speed_km_per_s": 6.3, "lifetime_ps": 89, "percent_of_heat": 3.6}, {"branch": 3, "at": "q = (1/5, 1/5, 1/5)", "equivalent_wavevectors": 8, "frequency_cm-1": 72, "speed_km_per_s": 6.2, "lifetime_ps": 24, "percent_of_heat": 2.8}, {"branch": 3, "at": "q = (1/5, 0, 1/5)", "equivalent_wavevectors": 4, "frequency_cm-1": 58, "speed_km_per_s": 6.3, "lifetime_ps": 37, "percent_of_heat": 2.5}, {"branch": 3, "at": "q = (0, 1/5, 1/5)", "equivalent_wavevectors": 4, "frequency_cm-1": 58, "speed_km_per_s": 6.3, "lifetime_ps": 36, "percent_of_heat": 2.5}, {"branch": 3, "at": "q = (1/5, 1/5, 0)", "equivalent_wavevectors": 4, "frequency_cm-1": 58, "speed_km_per_s": 6.3, "lifetime_ps": 35, "percent_of_heat": 2.4}, {"branch": 1, "at": "q = (1/5, 1/5, 1/5)", "equivalent_wavevectors": 8, "frequency_cm-1": 35, "speed_km_per_s": 3.2, "lifetime_ps": 70, "percent_of_heat": 2.2}], "heat_capacity_weighted_anharmonic_linewidth_percent_of_frequency": 1.3, "cubic_forces_at_classical_thermal_displacements_percent_of_harmonic": 14, "four_phonon_percent_of_heat_carrying_phonons_scattering": 2, "tunnelling_percent_of_conductivity": 6}, "structure": {"cell": {"a": 10.63, "b": 10.633, "c": 10.639}, "sites": [["Gd", "4c", 0, 0.25, 0.2181], ["Y", "4a", 0.2832, 0, 0.25], ["Y", "4a", 0.7816, 0, 0.25], ["Y", "4b", 0.25, 0.2167, 0], ["Y", "4b", 0.25, 0.7176, 0], ["Y", "4c", 0, 0.25, 0.7174], ["Y", "8d", 0.0007, 0.4998, 0.9988], ["O", "8d", 0.0982, 0.1408, 0.8698], ["O", "8d", 0.0996, 0.3608, 0.3718], ["O", "8d", 0.1297, 0.4012, 0.6414], ["O", "8d", 0.1307, 0.0963, 0.139], ["O", "8d", 0.1404, 0.13, 0.5985], ["O", "8d", 0.1423, 0.3706, 0.0979]], "relaxed_in": "r²SCAN", "starting_structure": "a guess, made by putting other elements into another crystal's structure, and relaxing or resizing it with learned potentials"}, "ground_state": {"method": "r²SCAN", "program": "dft", "energy_above_hull_meV_per_atom": 1, "magnetic_order": "ferromagnetic", "kind_of_order_is_decided_in_this_method": false}, "notes_on_the_results": {"notes": ["The conductivity would be 2% higher without four-phonon scattering, and unchanged in the relaxation-time approximation.", "Our own correction for the longest sound waves, which phono3py's mesh samples poorly, gives 16% of the conductivity.", "Tunnelling isn't calculated again for the mean values without four-phonon scattering, with one isotope of each element and in grains, but is held at 0.66 W/(m K).", "By the fitted force constants, the lowest optical mode at Γ is 101 cm⁻¹, with 65% of its kinetic energy on Gd and 28% on Y (19% on Y6); and the lowest mode of the waves that double the cell, at q = (1/2, 0, 1/2), is 65 cm⁻¹, with 50% of its kinetic energy on Y (18% on Y6), 35% on Gd and 15% on O.", "A separate calculation of its harmonic spectrum, by frozen waves, found no imaginary mode at its own wavevectors.", "The remaining notes are on the crystal's structure and ground state.", "The magnetic order is undecided, since the lowest states are too close to rank with confidence.", "The gap depends on the order: in r²SCAN and on the same k-points, another state, with opposed spins and no net moment, has a gap that is 0.08 eV wider."]}, "run_times": {"this_property": ["Drawing of randomly displaced supercells: 5 s on 4 vCPUs (AMD EPYC).", "r²SCAN single point, 74 runs (spin-polarised): from 29 s (120 atoms, 2 k-points) to 3.9 min (200 atoms, 2 k-points) on 16 vCPUs, summing to 1.8 h.", "PBEsol single point (40 atoms, 3×3×3 k-mesh, spin-polarised): 86 s on 4 vCPUs (AMD EPYC).", "PBEsol single point (40 atoms, 72 k-points, spin-polarised): 55 s on 16 vCPUs (AMD EPYC).", "PBEsol relaxation (40 atoms, 3×3×3 k-mesh, spin-polarised, 6 steps): 43 s on 16 vCPUs (AMD EPYC).", "PBEsol single point with band energies, 2 runs (40 atoms, 72 k-points, spin-polarised): 66 s (bands at 15 k-points) and 1.7 min (bands at 37 k-points) on 16 vCPUs (AMD EPYC).", "PBEsol DFPT permittivity and Born charges with their ground state (40 atoms, 3×3×3 k-mesh, spin-polarised): 12 min on 16 vCPUs (AMD EPYC).", "phono3py and FourPhonon, phonon Boltzmann transport with three-phonon scattering and randomly sampled four-phonon processes, after a fit of force constants to given forces (40 atoms, 250 three-phonon q-points): 25 min on 16 vCPUs (AMD EPYC).", "Together these used 40 vCPU-hours."]}}